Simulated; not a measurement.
{"formula": "CrOF3", "space_group": "P4_1", "property": "infrared spectrum", "method": {"name": "r²SCAN+U (U = 1 eV on Cr), from the harmonic vibrations at Γ and the Born charges, with those charges from Berry phases, and with the electronic permittivity in HSE06", "program": "dft", "known_error": "In our tests of r²SCAN on 200 measured infrared and Raman lines of 41 crystals, half of the frequencies were within 1.6% and nine in ten within 7%, soft ones worst, but no intensity was compared with a measurement; none of those tests was on a magnet."}, "notes": ["In our tests HSE06's electronic permittivity was 5% below the measured one in MnO, and 7 to 25% below PBEsol+U's in four oxides.", "By symmetry, the optical modes are 15B, seen in Raman spectra alone; and 14A + 14E, seen in both Raman and infrared spectra.", "Only a few kinds of bond are examined in naming a mode's motion, so it may also stretch others.", "The lines are at their harmonic, transverse frequencies. Stability away from Γ wasn't calculated. Intensities are areas, averaged over directions and for a mole of the formula as it's written. A relative one has the largest as 100, and is null where symmetry forbids the line. Brackets give the direction of the field that is absorbed. Only the main shares of the kinetic energy are given.", "The remaining notes are on the crystal's structure and ground state.", "In our tests on five chlorides and bromides, the gap in r²SCAN with a U was up to 1.5 eV too narrow. We have tested no fluoride, whose gap may be several eV too narrow.", "r²SCAN+U can choose the wrong magnetic order, or give one to a crystal that really has none."], "caution": "Some of these results are doubtful; see the notes after them.", "values": {"infrared_active_lines": 28, "strongest_line_cm-1": 617, "its_intensity_km_per_mol": 484, "total_intensity_km_per_mol": 1769, "highest_polar_longitudinal_frequency_cm-1": 1096, "lines": [{"frequency_cm-1": 21, "symmetry": "B", "relative_intensity": null, "raman_active": true, "kinetic_energy": "F 45%, O 29%, Cr 26%"}, {"frequency_cm-1": 65, "symmetry": "A (∥ c)", "relative_intensity": 2, "raman_active": true, "kinetic_energy": "F 47%, Cr 35%, O 18%"}, {"frequency_cm-1": 89, "symmetry": "A (∥ c)", "relative_intensity": 0, "raman_active": true, "kinetic_energy": "F 66%, Cr 20%"}, {"frequency_cm-1": 97, "symmetry": "E (⊥ c)", "relative_intensity": 0, "raman_active": true, "kinetic_energy": "F 75%, O 22%"}, {"frequency_cm-1": 107, "symmetry": "B", "relative_intensity": null, "raman_active": true, "kinetic_energy": "Cr 43%, F 39%, O 19%", "motion": "shifts CrO groups"}, {"frequency_cm-1": 108, "symmetry": "B", "relative_intensity": null, "raman_active": true, "kinetic_energy": "F 80%"}, {"frequency_cm-1": 136, "symmetry": "E (⊥ c)", "relative_intensity": 4, "raman_active": true, "kinetic_energy": "Cr 39%, F 39%, O 22%", "motion": "shifts CrO groups"}, {"frequency_cm-1": 147, "symmetry": "E (⊥ c)", "relative_intensity": 3, "raman_active": true, "kinetic_energy": "F 62%, Cr 25%"}, {"frequency_cm-1": 150, "symmetry": "A (∥ c)", "relative_intensity": 1, "raman_active": true, "kinetic_energy": "F 62%, O 21%, Cr 17%"}, {"frequency_cm-1": 177, "symmetry": "B", "relative_intensity": null, "raman_active": true, "kinetic_energy": "F 53%, O 39%"}, {"frequency_cm-1": 181, "symmetry": "B", "relative_intensity": null, "raman_active": true, "kinetic_energy": "F 71%, Cr 19%"}, {"frequency_cm-1": 188, "symmetry": "A (∥ c)", "relative_intensity": 0, "raman_active": true, "kinetic_energy": "F 71%, O 19%"}, {"frequency_cm-1": 192, "symmetry": "E (⊥ c)", "relative_intensity": 5, "raman_active": true, "kinetic_energy": "F 67%, O 29%"}, {"frequency_cm-1": 212, "symmetry": "A (∥ c)", "relative_intensity": 5, "raman_active": true, "kinetic_energy": "F 62%, O 27%"}, {"frequency_cm-1": 215, "symmetry": "B", "relative_intensity": null, "raman_active": true, "kinetic_energy": "F 70%, Cr 21%"}, {"frequency_cm-1": 233, "symmetry": "E (⊥ c)", "relative_intensity": 3, "raman_active": true, "kinetic_energy": "F 70%, O 18%"}, {"frequency_cm-1": 267, "symmetry": "E (⊥ c)", "relative_intensity": 7, "raman_active": true, "kinetic_energy": "F 72%, O 16%"}, {"frequency_cm-1": 268, "symmetry": "A (∥ c)", "relative_intensity": 11, "raman_active": true, "kinetic_energy": "F 80%"}, {"frequency_cm-1": 278, "symmetry": "B", "relative_intensity": null, "raman_active": true, "kinetic_energy": "F 73%, O 17%"}, {"frequency_cm-1": 291, "symmetry": "E (⊥ c)", "relative_intensity": 8, "raman_active": true, "kinetic_energy": "F 79%"}, {"frequency_cm-1": 295, "symmetry": "A (∥ c)", "relative_intensity": 0, "raman_active": true, "kinetic_energy": "F 87%"}, {"frequency_cm-1": 317, "symmetry": "B", "relative_intensity": null, "raman_active": true, "kinetic_energy": "F 85%"}, {"frequency_cm-1": 338, "symmetry": "A (∥ c)", "relative_intensity": 6, "raman_active": true, "kinetic_energy": "O 47%, F 30%, Cr 23%", "motion": "turns CrO groups"}, {"frequency_cm-1": 346, "symmetry": "B", "relative_intensity": null, "raman_active": true, "kinetic_energy": "F 85%"}, {"frequency_cm-1": 346, "symmetry": "E (⊥ c)", "relative_intensity": 2, "raman_active": true, "kinetic_energy": "F 55%, O 32%"}, {"frequency_cm-1": 351, "symmetry": "A (∥ c)", "relative_intensity": 0, "raman_active": true, "kinetic_energy": "F 64%, O 32%"}, {"frequency_cm-1": 360, "symmetry": "E (⊥ c)", "relative_intensity": 1, "raman_active": true, "kinetic_energy": "F 60%, O 33%"}, {"frequency_cm-1": 366, "symmetry": "B", "relative_intensity": null, "raman_active": true, "kinetic_energy": "O 39%, F 38%, Cr 23%", "motion": "turns CrO groups"}, {"frequency_cm-1": 376, "symmetry": "B", "relative_intensity": null, "raman_active": true, "kinetic_energy": "F 37%, O 35%, Cr 28%", "motion": "turns CrO groups"}, {"frequency_cm-1": 393, "symmetry": "E (⊥ c)", "relative_intensity": 8, "raman_active": true, "kinetic_energy": "F 52%, Cr 36%"}, {"frequency_cm-1": 409, "symmetry": "A (∥ c)", "relative_intensity": 0, "raman_active": true, "kinetic_energy": "F 51%, Cr 41%"}, {"frequency_cm-1": 450, "symmetry": "A (∥ c)", "relative_intensity": 22, "raman_active": true, "kinetic_energy": "F 96%", "motion": "stretches Cr–F"}, {"frequency_cm-1": 501, "symmetry": "E (⊥ c)", "relative_intensity": 54, "raman_active": true, "kinetic_energy": "F 84%, Cr 15%", "motion": "stretches Cr–F"}, {"frequency_cm-1": 525, "symmetry": "B", "relative_intensity": null, "raman_active": true, "kinetic_energy": "F 71%, Cr 28%", "motion": "stretches Cr–F"}, {"frequency_cm-1": 583, "symmetry": "A (∥ c)", "relative_intensity": 49, "raman_active": true, "kinetic_energy": "F 68%, Cr 31%", "motion": "stretches Cr–F"}, {"frequency_cm-1": 617, "symmetry": "E (⊥ c)", "relative_intensity": 100, "raman_active": true, "kinetic_energy": "F 70%, Cr 29%", "motion": "stretches Cr–F"}, {"frequency_cm-1": 617, "symmetry": "B", "relative_intensity": null, "raman_active": true, "kinetic_energy": "F 80%, Cr 20%", "motion": "stretches Cr–F"}, {"frequency_cm-1": 698, "symmetry": "A (∥ c)", "relative_intensity": 31, "raman_active": true, "kinetic_energy": "F 71%, Cr 29%", "motion": "stretches Cr–F"}, {"frequency_cm-1": 706, "symmetry": "B", "relative_intensity": null, "raman_active": true, "kinetic_energy": "F 74%, Cr 25%", "motion": "stretches Cr–F"}, {"frequency_cm-1": 732, "symmetry": "E (⊥ c)", "relative_intensity": 16, "raman_active": true, "kinetic_energy": "F 70%, Cr 30%", "motion": "stretches Cr–F"}, {"frequency_cm-1": 1083, "symmetry": "B", "relative_intensity": null, "raman_active": true, "kinetic_energy": "O 76%, Cr 23%", "motion": "stretches Cr–O"}, {"frequency_cm-1": 1085, "symmetry": "A (∥ c)", "relative_intensity": 7, "raman_active": true, "kinetic_energy": "O 76%, Cr 24%", "motion": "stretches Cr–O"}, {"frequency_cm-1": 1088, "symmetry": "E (⊥ c)", "relative_intensity": 20, "raman_active": true, "kinetic_energy": "O 76%, Cr 24%", "motion": "stretches Cr–O"}]}, "structure": {"cell": {"a": 5.152, "c": 8.871}, "sites": [["Cr", "4a", 0.0713, 0.3883, 0], ["O", "4a", 0.1827, 0.5792, 0.4143], ["F", "4a", 0.0651, 0.8183, 0.6621], ["F", "4a", 0.0771, 0.6489, 0.1241], ["F", "4a", 0.2944, 0.5554, 0.8768]], "relaxed_in": "r²SCAN+U (U = 1 eV on Cr)", "starting_structure": "a calculated one from the Materials Project"}, "ground_state": {"method": "r²SCAN+U", "program": "dft", "energy_above_hull_meV_per_atom": 165, "magnetic_order": "ferromagnetic"}, "notes_on_the_results": {"notes": ["The Born charges, as means over directions and each element's atoms, are 3.73 for Cr, −0.42 for O and −1.10 for F. A line's dipole needn't follow from the mean Born charges, since their principal values run from −0.88 to −0.18 for O and from −2.66 to −0.41 for F.", "The lowest vibration at Γ, at 21 cm⁻¹, is too near zero to tell whether the crystal would distort.", "The stiffness against its softest strain is too small, or too uncertain, to tell whether the structure is mechanically stable."]}, "run_times": {"this_property": ["r²SCAN+U finite-difference Γ-point phonons with their ground state (20 atoms, 64 k-points, spin-polarised): 15 min on 16 vCPUs (AMD EPYC).", "r²SCAN+U single point with Berry-phase polarisation, 31 runs (20 atoms, 144 k-points, spin-polarised): 70 s to 2.9 min each on 16 vCPUs (AMD EPYC), summing to 65 min.", "HSE06 single point (20 atoms, 16 k-points, spin-polarised): 2.7 min on 16 vCPUs (AMD EPYC).", "HSE06 DFPT permittivity and Born charges with their ground state (20 atoms, 16 k-points, spin-polarised): 14 min on 16 vCPUs (AMD EPYC).", "Together these used 26 vCPU-hours."]}}